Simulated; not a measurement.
{"subject": "a clean grain boundary", "material": "W (bcc)", "boundary": "Σ3 (774)/(558)[1-10] asymmetric tilt boundary", "method": "Plane-wave PAW DFT in our DFT code, at 0 K, without vibrations or spin–orbit coupling. The cell is a periodic bicrystal of 88 atoms, with two equivalent boundaries about 13 Å apart. r²SCAN relaxed its atoms (to 0.01 eV/Å, from a shaken start in place of the program's test for saddles) and its third vector, with the other two held at r²SCAN's bulk lattice. The boundary's energy is the bicrystal's excess over the perfect crystal, on the same k-points in the plane. The work of separation is the energy to part one boundary into two faces in the same repeat, so it has no plastic work and no larger reconstruction. The faces are as the cut leaves them, and may keep part of the boundary. r²SCAN relaxed the faces on a coarser mesh, and their energy is on the bicrystal's. The values in PBEsol and RPBE are single points on r²SCAN's structures, scaled evenly to each method's own bulk volume. The bicrystal's mesh has 64 k-points, a Gaussian smearing of 0.15 eV is extrapolated to none, and the smooth cutoff's middle is 450 eV in r²SCAN, 450 eV in PBEsol and 450 eV in RPBE. The search for lower electronic states was on for these energies.", "search": "Potentials only proposed the structures. 1,126 trials, many with annealing, varied the grains' slide and the boundary's number of atoms, in repeats of up to 2 coincidence cells. Most ran on the learned potential NEP89, and the learned potential PET-MAD ranked the best. The first two searches, which were independent, ended on the same energy. r²SCAN relaxed 4 candidates, and this is the lowest that ended soundly, or the simplest within 0.003 J/m² plus 0.7% of it. The cut is the weakest that the potential found among 74 flat and wavy ones, with the two weakest compared in r²SCAN.", "lab_check": "This sort missed its lab check, of clean boundaries in metals. The median of three of our higher-energy boundaries stood for a polycrystal. The energies were measured hot, and ours are at 0 K. Works of separation are unchecked.", "our_tests": "These are of samples from all our crystals. Of 62 boundaries searched again, about three times as long and from other seeds, 4 fell by 3 to 5% in energy and no other by over 1%. In 30, grains 1.7 times as thick changed the energy by 1.3% on average (at most 6.5%), and the excess volume by 0.03 Å (10% of its mean). Relaxing 13 again, with no symmetry and the program's own tolerances and test for saddles, left 12 within 0.5%, while one grain of the other transformed. On six, VASP's r²SCAN was within 3% of our DFT code's in the work of separation, and in the energy within 4%, or 0.003 J/m² for a twin of 0.02.", "geometry": {"disorientation_deg": 60.0, "lower_grain's_directions": {"x": "[1-10]", "y": "[22-7]"}, "r²SCAN_lattice_constants_A": [3.169, 3.169, 3.169], "in_series": ["the misorientation of the (111) twin, on other planes through [1-10], at 13.3° (the plane's inclination to (111))"]}, "boundary_energy_J_m2": {"r²SCAN": 2.517, "PBEsol": 2.385, "RPBE": 2.213}, "work_of_separation_J_m2": {"r²SCAN": 5.25, "PBEsol": 5.48, "RPBE": 4.6}, "agreement": "The methods agree on the sign of the boundary's energy, and span 12% of r²SCAN's value. The methods agree on the sign of the work of separation, and span 17% of r²SCAN's value.", "r²SCAN_plain_faces": {"about": "r²SCAN relaxed the perfect crystal's slab, 14 Å thick or more and in its smallest repeat, at the flat cut on this plane that the potential found weakest. Where the grains' planes differ, it's the mean of their two slabs. The work to those faces is the work of that cleaving less the boundary's energy.", "work_of_cleaving_the_perfect_crystal_J_m2": 7.77, "work_of_separation_to_those_faces_J_m2": 5.25}, "r²SCAN_form": {"about": "A bond joins atoms within 3.83 Å. An atom is disturbed if its nearest shells, of twelve or more atoms, lie, as a root mean square, over a tenth of the shortest bond from their places in either grain. A hole's radius is the distance from its middle to the nearest nucleus. Counts are for one boundary.", "excess_volume_A3_per_A2": 0.33, "repeat_in_coincidence_cells": 1, "repeat's_area_A2": 53.6, "the_boundary's_plane_is": "no mirror or glide plane", "disturbed_atoms_per_nm2": 31.7, "net_bonds_missing_per_nm2": 22.4, "bonds_cut_in_separation_per_nm2": 52.2, "shortest_distances_A": {"bicrystal": {"W–W": 2.49}, "bulk": {"W–W": 2.74}}, "roomiest_hole's_radius_A": {"bicrystal": 2.17, "bulk": 1.77}}, "r²SCAN_sites": {"about": "The 12 most disturbed of the boundary's unlike sites, and then the bulk's.", "columns": ["element", "height_over_the_boundary_A", "in_each_repeat", "bonds", "shortest_bond_A", "mean_bond_A", "voronoi_volume_A3", "bader_charge_e"], "rows": [["W", 0.09, 1, 11, 2.5, 2.8, 15.7, -0.22], ["W", -0.63, 1, 11, 2.49, 2.82, 16.0, -0.21], ["W", 0.9, 1, 11, 2.49, 2.82, 16.0, -0.2], ["W", -1.5, 1, 11, 2.49, 2.82, 16.1, -0.21], ["W", 1.79, 1, 11, 2.49, 2.82, 16.0, -0.2], ["W", 0.28, 1, 14, 2.83, 3.05, 19.1, 0.2], ["W", -0.6, 1, 14, 2.82, 3.04, 19.0, 0.2], ["W", -2.34, 1, 12, 2.5, 2.86, 15.9, -0.14], ["W", 1.23, 1, 14, 2.75, 3.01, 18.1, 0.15], ["W", -1.56, 1, 14, 2.74, 2.96, 17.1, 0.12], ["W", -1.06, 1, 13, 2.67, 2.96, 17.4, 0.02], ["W", 1.06, 1, 13, 2.65, 2.95, 17.2, 0.02], ["W", "bulk", null, 14, 2.74, 2.93, 15.9, 0.0]]}, "r²SCAN_other_forms": [{"repeat_in_coincidence_cells": 1, "boundary_energy_J_m2": 2.566, "excess_volume_A3_per_A2": 0.32}, {"repeat_in_coincidence_cells": 2, "boundary_energy_J_m2": 2.702, "excess_volume_A3_per_A2": 0.32}], "r²SCAN_structure": {"about": "The relaxed bicrystal, in Cartesian Å. One boundary lies at z = 13.39, and the other at about -1.", "cell": [[4.482, 0.0, 0.0], [-2.241, 11.963, 0.0], [0.0, -1.226, 26.776]], "atoms": ["W 2.24 4.21 0.02", "W 0.00 2.76 0.45", "W 0.00 7.95 0.89", "W 2.24 1.26 0.95", "W 2.24 6.52 1.35", "W 2.24 11.73 1.73", "W 0.00 5.05 1.92", "W 0.00 10.29 2.23", "W 2.24 3.57 2.56", "W 2.24 8.82 2.81", "W 0.00 2.11 3.11", "W 0.00 7.35 3.45", "W 2.24 0.63 3.70", "W 2.24 5.88 4.01", "W 2.24 11.13 4.33", "W 0.00 4.41 4.60", "W 0.00 9.66 4.90", "W 2.24 2.94 5.20", "W 2.24 8.19 5.49", "W 0.00 1.48 5.80", "W 0.00 6.72 6.10", "W 2.24 0.00 6.39", "W 2.24 5.25 6.68", "W 2.24 10.49 6.98", "W 0.00 3.77 7.29", "W 0.00 9.03 7.58", "W 2.24 2.30 7.88", "W 2.24 7.55 8.18", "W 0.00 0.84 8.45", "W 0.00 6.08 8.77", "W 0.00 11.33 9.08", "W 2.24 4.62 9.33", "W 2.24 9.85 9.66", "W 0.00 3.14 9.97", "W 0.00 8.39 10.22", "W 2.24 1.68 10.54", "W 2.24 6.91 10.85", "W 0.00 0.24 11.04", "W 0.00 5.44 11.43", "W 0.00 10.70 11.83", "W 2.24 4.01 11.89", "W 2.24 9.20 12.32", "W 0.00 7.75 12.76", "W 0.00 2.45 12.79", "W 0.00 -0.35 13.48", "W 2.24 6.21 13.67", "W 2.24 3.36 14.29", "W 2.24 0.68 14.45", "W 0.00 9.90 14.62", "W 0.00 7.13 15.17", "W 0.00 4.44 15.33", "W 0.00 1.72 15.61", "W 2.24 10.90 15.94", "W 2.24 8.21 16.22", "W 2.24 5.48 16.50", "W 2.24 2.75 16.84", "W 2.24 0.02 17.10", "W 0.00 9.26 17.38", "W 0.00 6.52 17.72", "W 0.00 3.80 17.99", "W 0.00 1.07 18.28", "W 2.24 10.31 18.59", "W 2.24 7.58 18.88", "W 2.24 4.85 19.17", "W 2.24 2.11 19.49", "W 2.24 -0.61 19.78", "W 0.00 8.63 20.06", "W 0.00 5.89 20.38", "W 0.00 3.16 20.67", "W 0.00 0.43 20.96", "W 2.24 9.67 21.27", "W 2.24 6.94 21.56", "W 2.24 4.22 21.83", "W 2.24 1.48 22.17", "W 0.00 10.71 22.45", "W 0.00 7.99 22.71", "W 0.00 5.25 23.05", "W 0.00 2.52 23.33", "W 0.00 -0.16 23.61", "W 2.24 9.02 23.94", "W 2.24 6.30 24.22", "W 2.24 3.61 24.38", "W 2.24 0.83 24.93", "W 0.00 10.05 25.11", "W 0.00 7.37 25.26", "W 0.00 4.53 25.88", "W 0.00 -0.88 26.07", "W 2.24 8.29 26.76"]}, "notes_on_the_results": {"doubts": ["In r²SCAN the cleaved cell is spin-polarised."]}, "run_times": ["search for the boundary's low forms, on the learned potential NEP89 (in LAMMPS) and the learned potential PET-MAD, 2 runs: 358 to 377 s each on 16 vCPUs (Intel Xeon).", "r²SCAN relaxation of the bulk, in our DFT code (1 atoms): 18 s on 16 vCPUs (AMD EPYC).", "r²SCAN relaxation of one form of the boundary, with single points of it and of the perfect crystal, in our DFT code, 3 runs (88 to 89 atoms): 202 to 940 s each on 16 vCPUs (AMD EPYC, Intel Xeon).", "r²SCAN relaxation of one form of the boundary, with single points of it and of the perfect crystal, in our DFT code (176 atoms): 1,380 s on 32 vCPUs (Intel Xeon).", "r²SCAN single points of the bicrystal and the perfect crystal, in our DFT code, 2 runs (88 atoms): 2,129 to 3,090 s each on 16 vCPUs (Intel Xeon 6975P-C, Intel Xeon Platinum 8488C).", "search for the weakest cut, on the learned potential PET-MAD (88 atoms): 79 s on 16 vCPUs (AMD EPYC).", "r²SCAN relaxation and single point of the cleaved cell, in our DFT code, 2 runs (88 atoms): 3,080 to 3,372 s each on 32 vCPUs (AMD EPYC 9755).", "PBEsol relaxation of the bulk, in our DFT code (1 atoms): 13 s on 16 vCPUs (AMD EPYC).", "PBEsol single points of the bicrystal and the perfect crystal, in our DFT code (88 atoms): 736 s on 16 vCPUs (Intel Xeon).", "PBEsol single point of the cleaved cell, in our DFT code (88 atoms): 546 s on 32 vCPUs (Intel Xeon).", "RPBE relaxation of the bulk, in our DFT code (1 atoms): 14 s on 16 vCPUs (AMD EPYC).", "RPBE single points of the bicrystal and the perfect crystal, in our DFT code (88 atoms): 525 s on 16 vCPUs (AMD EPYC).", "RPBE single point of the cleaved cell, in our DFT code (88 atoms): 544 s on 32 vCPUs (AMD EPYC 9755).", "r²SCAN single points of the bicrystal and the perfect crystal, in our DFT code (176 atoms): 5,226 s on 32 vCPUs (AMD EPYC 9755).", "search for the perfect crystal's weakest flat cut, on the learned potential PET-MAD (48 atoms): 40 s on 8 vCPUs (AMD EPYC).", "r²SCAN relaxation and single point of the cleaved cell, in our DFT code, 2 runs (48 atoms): 987 to 1,179 s each on 16 vCPUs (Intel Xeon, Intel Xeon 6975P-C)."]}